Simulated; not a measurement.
{"formula": "Ti4Ni3Pd2", "space_group": "C2/m", "property": "magnetic ordering temperature, exchange couplings and magnons", "method": {"name": "r²SCAN linear response, with a classical Monte Carlo", "program": "The DFT code and UppASD 6.0.2"}, "notes": ["The spins are turned slightly, with all the electrons free to relax, and the energy is mapped on E = −Σ J e·e over pairs of unit vectors, so a positive J favours parallel spins.", "The model leaves out anisotropy, which can hold a collinear order against a small gain.", "The Curie–Weiss temperature is much rougher than an ordering temperature, and can have the wrong sign where couplings compete.", "A coupling's neighbours are the number of such pairs that an atom of its first site has, on average.", "An element's sites are numbered as they come in the structure.", "The remaining notes are on the crystal's structure and ground state.", "r²SCAN can give a metal moments that are too large, or that the real one lacks, and can choose the wrong order."], "caution": "Some of these results are doubtful; see the notes after them.", "structure": {"cell": {"a": 8.42, "b": 3.809, "c": 8.146, "beta": 107.18}, "sites": [["Ti", "4i", 0.0305, 0, 0.3459], ["Ti", "4i", 0.3393, 0, 0.1094], ["Ni", "2a", 0, 0, 0], ["Ni", "4i", 0.3437, 0, 0.4458], ["Pd", "4i", 0.3205, 0, 0.7724]], "relaxed_in": "r²SCAN", "starting_structure": "a calculated one from the Alexandria database"}, "values": {"curie_temperature_K": null, "mean_field_temperature_K": null, "curie_weiss_temperature_K": 267, "model_keeps_the_order": false, "magnon_bandwidth_meV": null, "mean_spins_with_what_they_induce_μB": {"Ti2": 1.25}, "chief_couplings": [{"pair": "Ti2–Ti2", "distance_Å": 2.74, "neighbours": 2, "J_meV": 34.4}, {"pair": "Ti2–Ti2", "distance_Å": 3.65, "neighbours": 1, "J_meV": -2.7}, {"pair": "Ti2–Ti2", "distance_Å": 3.81, "neighbours": 2, "J_meV": -3.1}, {"pair": "Ti2–Ti2", "distance_Å": 4.62, "neighbours": 4, "J_meV": 1.4}, {"pair": "Ti2–Ti2", "distance_Å": 5.46, "neighbours": 1, "J_meV": -4.4}, {"pair": "Ti2–Ti2", "distance_Å": 6.14, "neighbours": 1, "J_meV": 2.5}, {"pair": "Ti2–Ti2", "distance_Å": 7.22, "neighbours": 4, "J_meV": 1.1}]}, "ground_state": {"method": "r²SCAN", "program": "dft", "energy_above_hull_meV_per_atom": 93, "magnetic_order": "ferromagnetic", "kind_of_order_is_decided_in_this_method": false}, "notes_on_the_results": {"notes": ["In this calculation it is a metal. The moments on Ti1 (0.29 μB) and Ni1 (0.23 μB) count as induced, and not as spins. Induced moments are by Hirshfeld's partitioning.", "All of one atom's couplings add up to: Ti2 +69.1 meV. The model fades them out between 12 and 24 Å, and each sum is of the faded ones, though the chief couplings are given whole.", "Cooled in UppASD, the model ends in another collinear order, 0.57 meV per spin below this order. That gain is 1.6% of the cooled state's energy. In that state the Ti2–Ti2 pairs at 4.62 Å that are parallel in this order have a mean cosine of −1.00, and the Ti2–Ti2 pairs at 5.46 Å that are parallel in this order have a mean cosine of −1.00.", "In a classical Monte Carlo (UppASD) the cooled state orders at 98 K, against 272 K in mean field. Since that state isn't the collinear order that was calculated, neither of its temperatures is given as a value. Couplings from small turns may not hold so far from the calculated order, so they suggest only that turning some spins would lower it.", "The response is on a k-mesh of 800 points, with a smearing of 0.1 eV.", "A metal's distant couplings converge slowly. In our test on 142 metals of up to 16 atoms, by the force theorem, a k-mesh 1.5 times as fine, with the couplings faded out by 36 Å, changed the mean-field temperature by a median 1%. It changed those stiffnesses and magnon speeds that we would give as values by a median 3%, and one in ten by over 14%, and it reversed the order's stability against small turns in 9 of the metals.", "The remaining notes are on the crystal's structure and ground state.", "The magnetic order is undecided, since the lowest states are too close to rank with confidence."]}, "run_times": {"this_property": ["r²SCAN single point (9 atoms, 128 k-points, spin-polarised, light settings): 22 s on 4 vCPUs (Intel Xeon).", "r²SCAN single point with exchange couplings (9 atoms, 800 k-points, spin-polarised): 12 min on 16 vCPUs (Intel Xeon).", "UppASD, classical Heisenberg Monte Carlo temperature scan with the model's ground state (2 spins and 903 couplings per cell, supercells of some thousands of spins): 13 min on 2 vCPUs (AMD EPYC).", "Together these used 3.7 vCPU-hours."]}}